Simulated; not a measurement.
{"formula": "V2WP3", "space_group": "Pmc2_1", "property": "magnetic ground state among collinear orders", "method": {"name": "r²SCAN", "program": "dft", "known_error": "On metals of V to Ni other than oxides and halides in our tests, it told rightly whether a magnet has a net moment or is an antiferromagnet in 82 of 96, made strong magnets' net moments 14% too large on average, and gave moments to 13 of 22 that have no magnetic order. Its competing phases and elements may have used any of our builds. Put on one zero, their energies agreed within 0.13 meV per atom in nine of ten, but about one magnetic run in fifty ended in another state."}, "notes": ["The moments are spins alone, and a site's is that within a sphere whose radius is about 0.4 of its atom's shortest bond.", "A label such as V1 counts that element's sites, in the structure's order.", "The values with spin–orbit coupling rest on a further run, with no atom moved and the spins started along c. All the others leave it out.", "Plain r²SCAN's moments in the antiferromagnetic metals that we tested were about right where the measured ones are large, but 1 to 2 μB too high where those are about 2 μB or less. Plain r²SCAN also gives moments, small or large, to many metals that have no magnetic order."], "caution": "Some of these results are doubtful; see the notes after them.", "structure": {"cell": {"a": 3.207, "b": 9.246, "c": 5.552}, "sites": [["V", "2a", 0, 0.22, 0], ["V", "2b", 0.5, 0.4621, 0.0105], ["W", "2a", 0, 0.1098, 0.5123], ["P", "2a", 0, 0.3831, 0.3152], ["P", "2b", 0.5, 0.0678, 0.1777], ["P", "2b", 0.5, 0.2906, 0.6927]], "relaxed_in": "r²SCAN", "starting_structure": "a calculated one from the Alexandria database"}, "values": {"magnetic_order": "antiferromagnetic", "kind_of_order_is_decided_in_this_method": false, "net_moment_μB_per_formula_unit": 0.0, "site_moments_μB": {"V1": [0.7, -0.7], "V2": [0.37, -0.37]}, "with_spin_orbit": {"sizes_of_spin_moments_μB": {"V": {"from": 0.35, "to": 0.68}}}, "without_it_on_the_same_k_points": {"sizes_of_spin_moments_μB": {"V": {"from": 0.36, "to": 0.69}}}, "list_of_orders": [{"order": "the ground state's order (spins opposed in all of the V1–V2 pairs at 2.75 Å, none of the V2–V2 pairs at 2.86 Å, none of the V1–V1 pairs at 3.20 Å and all at 4.94 Å)", "energy_meV_per_magnetic_atom": -2.6}, {"order": "parallel spins (0.2 to 0.5 μB on V)", "energy_meV_per_magnetic_atom": 0}, {"order": "spins opposed in all of the V1–V2 pairs at 2.75 Å, half of the V2–V2 pairs at 2.86 Å, none of the V1–V1 pairs at 3.20 Å and half at 4.94 Å", "energy_meV_per_magnetic_atom": 0.7}]}, "ground_state": {"method": "r²SCAN", "program": "dft", "energy_above_hull_meV_per_atom": 97}, "notes_on_the_results": {"notes": ["By their coarse meshes of k-points, the list's energies can be several meV off.", "The magnetic order is undecided, since the lowest states are too close to rank with confidence. One of them has a net moment of 0.4 μB per formula unit, and the values are for another. Spins are opposed in all of the V1–V2 pairs at 2.75 Å and in none of the V2–V2 pairs at 2.86 Å. DFT often gives a metal weak moments that the real one lacks, so this one's may not be real.", "This is the lowest state found from 12 collinear starts. The list's distances and energies, per V, are from rougher runs with fewer k-points, on the structure relaxed from parallel spins. With the two compared states relaxed and with the full k-points, this state lies 3.8 meV per V below parallel spins. The list leaves out further states, from +0.9 up."]}}